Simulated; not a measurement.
{"formula": "SrAu6Si", "space_group": "R-3m", "property": "electric field gradients and quadrupole couplings", "method": {"name": "r²SCAN", "program": "dft", "known_error": "These runs use's own PAW data, which differ from the ground state's."}, "notes": ["The gradients are for atoms at rest. Vzz is the tensor's principal value of largest size. A coupling is the size of eQVzz/h, for the isotope's tabulated quadrupole moment Q (Stone, IAEA, INDC(NDS)-0833, 2021).", "Spin–orbit coupling is left out, which can move the gradients at and beside Au. In our tests it moved some heavy elements' by next to nothing, and Bi's in Bi₂Se₃ by over half."], "caution": "Some of these results are doubtful; see the notes after them.", "structure": {"cell": {"a": 6.728, "c": 13.198}, "sites": [["Sr", "3a", 0, 0, 0], ["Au", "18h", 0.1356, 0.8644, 0.2317], ["Si", "3b", 0, 0, 0.5]], "relaxed_in": "r²SCAN", "starting_structure": "a calculated one from the Alexandria database"}, "values": {"sites": {"Sr": {"Vzz_1e21_V_per_m2": -3.71, "asymmetry": 0.0, "isotope": "87Sr", "quadrupole_coupling_size_MHz": 27.4, "highest_NQR_line_MHz": 4.56}, "Au": {"Vzz_1e21_V_per_m2": -15.8, "asymmetry": 0.23, "Vzz_axis": "towards a neighbouring Si", "isotope": "197Au", "quadrupole_coupling_size_MHz": 208, "highest_NQR_line_MHz": 105}, "Si": {"Vzz_1e21_V_per_m2": 5.04, "asymmetry": 0.0}}}, "ground_state": {"method": "r²SCAN", "program": "dft", "energy_above_hull_meV_per_atom": 57, "magnetic_order": "none"}, "notes_on_the_results": {"notes": ["By Löwdin's projections in the DFT code, Au's d orbitals hold 9.70 electrons, and dxy + dx²−y² − (dxz + dyz)/2 − dz² is +0.11, with z along the axis of Vzz. These counts move charge from anions to cations, so they compare only between sites with like neighbours, and to about 0.03 electron. A positive imbalance makes Vzz more positive, but uneven p orbitals, which aren't counted, often outweigh it.", "The gradient at Au is less sure than the known error says. Those of linear gold(I) were 11 to 38% too small, and those of square-planar gold(III) up to 1.9 mm/s off, most of all where the measured one is near zero.", "At Sr and Si, a coarser mesh of k-points may change the gradient by up to a quarter, or by 0.04 × 10²¹ V/m² where it is small."]}, "run_times": {"this_property": ["r²SCAN single point with electric field gradients (8 atoms, 2,160 k-points): 2.8 min on 4 vCPUs (Intel Xeon).", "r²SCAN single point with electric field gradients on a coarser k-mesh as a check (8 atoms, 11×11×11 k-mesh): 48 s on 4 vCPUs (Intel Xeon).", "r²SCAN single point (8 atoms, 676 k-points): 23 s on 4 vCPUs (AMD EPYC).", "Together these used 16 vCPU-minutes."]}}